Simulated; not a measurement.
{"material": "Ba on diamond(001)", "family": "contacts to diamond", "design": {"semiconductor": "diamond", "face": "(001)", "contact": "Ba", "termination": null}, "name": "Ba on diamond(001)", "semiconductor": "diamond", "semiconductor_face": "(001)", "contact": "Ba", "contact_structure": "bcc", "contact_space_group": "Im-3m", "spin": "none, so any magnetic order is left out", "terminating_element": null, "segregated_element": null, "method": "Periodic cells of alternating semiconductor and contact, each with two interfaces and its own orientation of the contact, which takes the strain. The learned potential PET-MAD chose each cell's endings and arrangement. Our DFT code then relaxed all but the semiconductor's middle in r²SCAN (PAW, 480 eV). A barrier joins r²SCAN's Fermi level to the bulk's HSE06 band edges through the electrostatic potential in that middle, with spin–orbit coupling in the valence edge. It and the interface energy are means of the cell's two interfaces. The interface energy is against the bulk semiconductor and the strained contact, whose strain energy is the learned potential's, at the chemical potentials given, which are in the middle of any range that is left free, and against the pure element for any added atoms. That with no reservoir has each cell at the potentials that favour it least, of those that the two crystals allow. A relaxation has settled once its forces are under 0.12 eV/Å and the next step promises under 0.03 eV, or once they are under 0.35 eV/Å and two steps have gained under 0.03 eV.", "check_against_measurements": {"summary": "This method failed its comparison with measurements on such contacts. Against published hole barriers of 38 contacts on bare or terminated diamond, it was 0.62 eV off (root mean square), and 0.31 eV too high on average. The difference between two contacts or terminations was 0.66 eV off, which ties with the 0.67 eV of predicting none. Compounds and interface energies are unchecked. That comparison came before terminated faces were made to keep their order, and a rerun of most of those cases was no better. The calculated gap is 5.30 eV, against a measured 5.47 (as quoted by Baumann and Nemanich, Journal of Applied Physics 83, 2072, 1998). So these values are this method's, and aren't known to be a real contact's.", "properties": {}}, "notes": ["with one cell, the barrier is that of the arrangement found, and another search could give a different one", "every interface is clean and at 0 K; the search lets the outer 3 to 4 Å of each crystal mix, which for a reactive metal can take up most or all of the contact, as that may be only 11 Å thick", "the search is short and can miss the lowest arrangement, and the barriers have no image lowering or band bending", "the k-mesh is shifted to leave out the zone's centre, so states at a band's very edge aren't sampled; a negative barrier means that the Fermi level lies in the band, and its size is rough", "VASP supplied the band edges' small steps from the k-mesh to the true extrema, and the spin–orbit shift"], "electron_barrier_eV": 4.16, "hole_barrier_eV": 1.14, "hse06_band_gap_eV": 5.3, "interface_energy_J_per_m2": 3.62, "interface_energy_with_no_reservoir_J_per_m2": 3.62, "values_are": "means over the cells", "cells_without_a_result": 0, "barrier_standard_error_eV": 0.42, "barrier_standard_error_is": "from the difference between a cell's two interfaces", "chemical_potentials_against_the_elements_eV": {"C": 0.0, "Ba": 0.0}, "cells": [{"contact_face": "(110)", "contact_strains_percent": [5.4, -0.6], "area_angstrom2": 38.0, "formula": "C110Ba11", "electron_barrier_eV": 4.16, "hole_barrier_eV": 1.14, "interface_energy_J_per_m2": 3.62, "rough_electron_barriers_at_the_semiconductors_upper_and_lower_faces_from_the_field_in_its_middle_eV": [3.73, 4.58], "k_mesh": [6, 4, 1], "largest_force_eV_per_angstrom": 0.206, "relaxation_settled": true, "thickest_mixed_layer_angstrom": 0.0, "contact_atoms": 11, "contact_atoms_over_3.6_angstrom_from_the_semiconductors": 6, "structure_from_the_learned_potential": {"lattice_angstrom": [[5.035, 0.0, 0.0], [0.0, 7.553, 0.0], [-1.444, -1.289, 34.356]], "species": ["Ba", "Ba", "Ba", "C", "C", "C", "C", "C", "C", "C", "C", "C", "C", "C", "C", "C", "C", "C", "C", "C", "C", "C", "C", "C", "C", "C", "C", "C", "C", "C", "C", "C", "C", "C", "C", "C", "C", "C", "C", "C", "C", "C", "C", "C", "C", "C", "C", "C", "C", "C", "C", "C", "C", "C", "C", "C", "C", "C", "C", "C", "C", "C", "C", "C", "C", "C", "C", "C", "C", "C", "C", "C", "C", "C", "C", "C", "C", "C", "C", "C", "C", "C", "C", "C", "C", "C", "C", "C", "C", "C", "C", "C", "C", "C", "C", "C", "C", "C", "C", "C", "C", "C", "C", "C", "C", "C", "C", "C", "C", "C", "C", "C", "C", "Ba", "Ba", "Ba", "Ba", "Ba", "Ba", "Ba", "Ba"], "cartesian_positions_angstrom": [[2.594, 6.467, -10.351], [0.26, 1.268, -9.585], [2.924, 3.472, -9.242], [1.284, 7.062, -7.93], [1.28, 5.505, -7.93], [3.794, 7.106, -7.916], [3.79, 5.537, -7.924], [0.026, 5.147, -7.142], [0.022, 7.442, -7.115], [2.522, 7.446, -7.112], [2.514, 5.157, -7.1], [0.446, 2.525, -7.096], [2.025, 2.495, -7.084], [0.046, 3.798, -6.314], [0.045, 1.242, -6.3], [2.461, 1.235, -6.301], [2.466, 3.794, -6.298], [0.015, 6.293, -6.116], [2.525, 6.298, -6.105], [3.773, 1.278, -5.424], [3.778, 3.756, -5.426], [1.256, 1.203, -5.324], [1.254, 3.833, -5.329], [3.785, 6.294, -5.279], [1.265, 6.295, -5.267], [3.776, 2.517, -4.498], [3.778, 0.014, -4.454], [1.258, 2.517, -4.465], [3.778, 5.02, -4.454], [1.259, 5.04, -4.418], [1.257, 7.549, -4.416], [2.518, 0.0, -3.561], [2.518, 2.518, -3.561], [2.518, 5.036, -3.561], [0.0, 0.0, -3.561], [0.0, 2.518, -3.561], [0.0, 5.036, -3.561], [2.518, 1.259, -2.67], [2.518, 3.777, -2.67], [2.518, 6.294, -2.67], [0.0, 1.259, -2.67], [0.0, 3.777, -2.67], [5.036, 6.294, -2.67], [3.777, 6.294, -1.78], [3.777, 1.259, -1.78], [3.777, 3.777, -1.78], [1.259, 6.294, -1.78], [1.259, 1.259, -1.78], [1.259, 3.777, -1.78], [3.777, 7.553, -0.89], [3.777, 2.518, -0.89], [3.777, 5.036, -0.89], [1.259, 7.553, -0.89], [1.259, 2.518, -0.89], [1.259, 5.036, -0.89], [0.0, 5.036, 0.0], [0.0, 0.0, 0.0], [0.0, 2.518, 0.0], [2.518, 5.036, 0.0], [2.518, 0.0, 0.0], [2.518, 2.518, 0.0], [0.0, 6.294, 0.89], [0.0, 1.259, 0.89], [0.0, 3.777, 0.89], [2.518, 6.294, 0.89], [2.518, 1.259, 0.89], [2.518, 3.777, 0.89], [1.259, 3.777, 1.78], [1.259, 6.294, 1.78], [1.259, 1.259, 1.78], [3.777, 3.777, 1.78], [3.777, 6.294, 1.78], [3.777, 1.259, 1.78], [1.259, 5.036, 2.67], [1.259, 7.553, 2.67], [1.259, 2.518, 2.67], [3.777, 5.036, 2.67], [3.777, 7.553, 2.67], [3.777, 2.518, 2.67], [2.518, 2.518, 3.561], [2.518, 5.036, 3.561], [2.518, 0.0, 3.561], [5.036, 2.518, 3.561], [5.036, 5.036, 3.561], [5.036, 0.0, 3.561], [2.527, 3.776, 4.446], [5.025, 3.776, 4.446], [5.031, 1.258, 4.452], [5.03, 6.295, 4.452], [2.522, 1.258, 4.452], [2.522, 6.296, 4.452], [1.258, 3.777, 5.279], [1.259, 1.256, 5.298], [1.258, 6.299, 5.299], [3.776, 6.309, 5.372], [3.776, 1.244, 5.373], [3.776, 3.778, 5.385], [1.258, 7.555, 6.16], [1.258, 2.602, 6.182], [1.258, 4.953, 6.181], [3.776, 5.041, 6.314], [3.776, 2.516, 6.313], [3.776, 7.554, 6.334], [2.45, 2.44, 7.056], [2.448, 5.115, 7.055], [0.07, 2.442, 7.056], [0.068, 5.113, 7.056], [0.082, 7.556, 7.165], [2.434, 7.555, 7.164], [2.037, 6.217, 7.903], [0.479, 6.215, 7.905], [2.04, 1.339, 7.906], [0.477, 1.341, 7.909], [1.257, 3.761, 9.462], [3.778, 7.555, 9.844], [1.262, 0.98, 13.574], [3.779, 4.68, 13.425], [3.79, 1.006, 17.163], [1.267, 4.763, 16.933], [1.294, 1.262, 20.87], [3.782, 5.046, 20.42]]}, "structure_relaxed_in_r2scan": {"lattice_angstrom": [[5.035, 0.0, 0.0], [0.0, 7.553, 0.0], [-1.262, -1.145, 34.423]], "species": ["Ba", "Ba", "Ba", "C", "C", "C", "C", "C", "C", "C", "C", "C", "C", "C", "C", "C", "C", "C", "C", "C", "C", "C", "C", "C", "C", "C", "C", "C", "C", "C", "C", "C", "C", "C", "C", "C", "C", "C", "C", "C", "C", "C", "C", "C", "C", "C", "C", "C", "C", "C", "C", "C", "C", "C", "C", "C", "C", "C", "C", "C", "C", "C", "C", "C", "C", "C", "C", "C", "C", "C", "C", "C", "C", "C", "C", "C", "C", "C", "C", "C", "C", "C", "C", "C", "C", "C", "C", "C", "C", "C", "C", "C", "C", "C", "C", "C", "C", "C", "C", "C", "C", "C", "C", "C", "C", "C", "C", "C", "C", "C", "C", "C", "C", "Ba", "Ba", "Ba", "Ba", "Ba", "Ba", "Ba", "Ba"], "cartesian_positions_angstrom": [[2.568, 6.628, -10.232], [0.102, 1.29, -9.541], [2.657, 3.589, -9.392], [1.262, 7.072, -7.903], [1.265, 5.516, -7.929], [3.778, 7.107, -7.9], [3.78, 5.519, -7.92], [0.011, 5.136, -7.146], [0.006, 7.452, -7.103], [2.51, 7.462, -7.111], [2.514, 5.148, -7.107], [0.49, 2.53, -7.083], [2.019, 2.492, -7.058], [0.05, 3.809, -6.319], [0.045, 1.24, -6.3], [2.472, 1.227, -6.296], [2.472, 3.796, -6.302], [0.004, 6.289, -6.119], [2.518, 6.297, -6.11], [3.777, 1.279, -5.42], [3.782, 3.759, -5.434], [1.257, 1.202, -5.326], [1.257, 3.834, -5.334], [3.78, 6.29, -5.281], [1.258, 6.293, -5.271], [3.779, 2.523, -4.499], [3.778, 0.011, -4.454], [1.256, 2.519, -4.464], [3.778, 5.018, -4.454], [1.258, 5.04, -4.418], [1.257, 7.547, -4.415], [2.518, 0.0, -3.561], [2.518, 2.518, -3.561], [2.518, 5.036, -3.561], [0.0, 0.0, -3.561], [0.0, 2.518, -3.561], [0.0, 5.036, -3.561], [2.518, 1.259, -2.67], [2.518, 3.777, -2.67], [2.518, 6.294, -2.67], [0.0, 1.259, -2.67], [0.0, 3.777, -2.67], [5.036, 6.294, -2.67], [3.777, 6.294, -1.78], [3.777, 1.259, -1.78], [3.777, 3.777, -1.78], [1.259, 6.294, -1.78], [1.259, 1.259, -1.78], [1.259, 3.777, -1.78], [3.777, 7.553, -0.89], [3.777, 2.518, -0.89], [3.777, 5.036, -0.89], [1.259, 7.553, -0.89], [1.259, 2.518, -0.89], [1.259, 5.036, -0.89], [0.0, 5.036, 0.0], [0.0, 0.0, 0.0], [0.0, 2.518, 0.0], [2.518, 5.036, 0.0], [2.518, 0.0, 0.0], [2.518, 2.518, 0.0], [0.0, 6.294, 0.89], [0.0, 1.259, 0.89], [0.0, 3.777, 0.89], [2.518, 6.294, 0.89], [2.518, 1.259, 0.89], [2.518, 3.777, 0.89], [1.259, 3.777, 1.78], [1.259, 6.294, 1.78], [1.259, 1.259, 1.78], [3.777, 3.777, 1.78], [3.777, 6.294, 1.78], [3.777, 1.259, 1.78], [1.259, 5.036, 2.67], [1.259, 7.553, 2.67], [1.259, 2.518, 2.67], [3.777, 5.036, 2.67], [3.777, 7.553, 2.67], [3.777, 2.518, 2.67], [2.518, 2.518, 3.561], [2.518, 5.036, 3.561], [2.518, 0.0, 3.561], [5.036, 2.518, 3.561], [5.036, 5.036, 3.561], [5.036, 0.0, 3.561], [2.529, 3.777, 4.447], [5.023, 3.777, 4.446], [5.03, 1.253, 4.456], [5.027, 6.301, 4.455], [2.522, 1.253, 4.456], [2.523, 6.301, 4.455], [1.258, 3.774, 5.28], [1.258, 1.258, 5.306], [1.257, 6.292, 5.303], [3.775, 6.308, 5.379], [3.776, 1.244, 5.378], [3.776, 3.778, 5.38], [1.257, 7.551, 6.174], [1.257, 2.587, 6.168], [1.257, 4.964, 6.166], [3.774, 5.041, 6.309], [3.774, 2.513, 6.306], [3.775, 7.553, 6.346], [2.453, 2.45, 7.06], [2.45, 5.104, 7.059], [0.06, 2.45, 7.06], [0.062, 5.103, 7.058], [0.075, 7.552, 7.186], [2.439, 7.553, 7.186], [2.035, 6.21, 7.91], [0.477, 6.209, 7.91], [2.035, 1.344, 7.91], [0.478, 1.344, 7.909], [1.255, 3.783, 9.507], [3.773, 7.57, 9.828], [1.27, 0.832, 13.698], [3.784, 4.565, 13.645], [3.806, 1.045, 17.198], [1.282, 4.808, 17.196], [1.244, 1.146, 20.782], [3.76, 4.854, 20.665]]}}], "run_times": ["structure search with the learned potential PET-MAD, 2 runs (92 to 121 atoms): 568 to 1,044 s each on 16 vCPUs (AMD EPYC).", "r²SCAN relaxation in our DFT code (121 atoms): 262 s on 16 vCPUs (Intel Xeon).", "r²SCAN single point in our DFT code (121 atoms): 331 s on 16 vCPUs (Intel Xeon)."]}